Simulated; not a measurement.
{"formula": "Ba2Sr9Ca", "space_group": "P4/mmm", "property": "plasma frequency and Fermi velocity", "method": {"name": "r²SCAN", "program": "The DFT code and BoltzTraP2 26.3.1", "known_error": "In our tests on 28 metals, its plasma frequencies missed the measured ones by 13% in the median and were mostly too high, most of all in the magnets Fe and FeSn, at 1.7 and 2.6 times the measured."}, "notes": ["BoltzTraP2 interpolated the bands from 528 irreducible k-points. The sums over the Fermi surface are at 300 K, without spin–orbit coupling. The plasma frequency is Drude's, unscreened. All electrons are taken to have one mean free path λ, which isn't calculated. Correlations that make electrons heavier are left out.", "These are the figures of the magnetic order that is given, and can change much with that order."], "caution": "The crystal's structure or ground state is in some doubt; see the notes after the results.", "structure": {"cell": {"a": 6.136, "c": 18.44}, "sites": [["Ba", "2g", 0, 0, 0.3285], ["Sr", "1c", 0.5, 0.5, 0], ["Sr", "2e", 0, 0.5, 0.5], ["Sr", "2h", 0.5, 0.5, 0.3273], ["Sr", "4i", 0, 0.5, 0.156], ["Ca", "1a", 0, 0, 0]], "relaxed_in": "r²SCAN", "starting_structure": "a calculated one from the Alexandria database"}, "values": {"plasma_frequency_eV": 2.1, "rms_fermi_velocity_1e5_m_per_s": 3.48, "resistivity_times_mean_free_path_1e-16_ohm_m2": 42.8, "lowest_plasma_frequency_eV": 1.76, "highest_plasma_frequency_eV": 2.26, "resistivity_times_mean_free_path_along_best_axis_1e-16_ohm_m2": 37.2, "resistivity_times_mean_free_path_along_worst_axis_1e-16_ohm_m2": 61.4}, "ground_state": {"method": "r²SCAN", "program": "dft", "energy_above_hull_meV_per_atom": 23, "magnetic_order": "ferromagnetic"}, "notes_on_the_results": {"notes": ["The plasma frequency is 2.26 eV in the ab plane and 1.76 along c, with a root mean square of 2.10.", "The resistivity times λ is 37.2 × 10⁻¹⁶ Ω m² in the ab plane and 61.4 along c, with a harmonic mean of 42.8.", "The mean plasma frequency is 1.64 eV for the majority spin and 1.32 eV for the minority spin, which add in squares. In these sums the two spins have 0.35 and 0.46 states per eV and atom, with root-mean-square velocities of 4.14 and 2.89 × 10⁵ m/s. With one relaxation time, the current's spin polarisation is 21%, in favour of the majority spin.", "The remaining notes are on the crystal's structure and ground state.", "DFT often gives a metal weak moments that the real one lacks, so this one's may not be real."]}, "run_times": {"this_property": ["r²SCAN single point with band energies, 9 runs (12 atoms, 128 k-points, spin-polarised): from 51 s (bands at 24 k-points) to 1.9 min (bands at 320 k-points) on 16 vCPUs (AMD EPYC), summing to 13 min.", "BoltzTraP2, band interpolation and Boltzmann transport, 5 runs (12 atoms, 27 bands): from 4 s (24 irreducible k-points) to 8 s (528 irreducible k-points) on 4 vCPUs (AMD EPYC), summing to 25 s.", "Together these used 3.5 vCPU-hours."]}}